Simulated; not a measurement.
{"formula": "MgTiCuIn", "space_group": "P4mm", "property": "plasma frequency and Fermi velocity", "method": {"name": "r²SCAN", "program": "The DFT code and BoltzTraP2 26.3.1", "known_error": "In our tests on 28 metals, its plasma frequencies missed the measured ones by 13% in the median and were mostly too high, most of all in the magnets Fe and FeSn, at 1.7 and 2.6 times the measured."}, "notes": ["BoltzTraP2 interpolated the bands from 252 irreducible k-points. The sums over the Fermi surface are at 300 K, without spin–orbit coupling. The plasma frequency is Drude's, unscreened. All electrons are taken to have one mean free path λ, which isn't calculated. Correlations that make electrons heavier are left out.", "These are the figures of the magnetic order that is given, and can change much with that order.", "The remaining notes are on the crystal's structure and ground state.", "r²SCAN can give a metal moments that are too large, or that the real one lacks, and can choose the wrong order."], "caution": "The crystal's structure or ground state is in some doubt; see the notes after the results.", "values": {"plasma_frequency_eV": 4.1, "rms_fermi_velocity_1e5_m_per_s": 5.22, "resistivity_times_mean_free_path_1e-16_ohm_m2": 16.5, "lowest_plasma_frequency_eV": 3.4, "highest_plasma_frequency_eV": 4.41, "resistivity_times_mean_free_path_along_best_axis_1e-16_ohm_m2": 14.5, "resistivity_times_mean_free_path_along_worst_axis_1e-16_ohm_m2": 23.0, "spin_polarisation_of_current_percent": -30}, "structure": {"cell": {"a": 3.05, "c": 7.575}, "sites": [["Mg", "1a", 0, 0, 0], ["Ti", "1a", 0, 0, 0.4157], ["Cu", "1b", 0.5, 0.5, 0.2138], ["In", "1b", 0.5, 0.5, 0.6974]], "relaxed_in": "r²SCAN", "starting_structure": "a calculated one from the Alexandria database"}, "ground_state": {"method": "r²SCAN", "program": "dft", "energy_above_hull_meV_per_atom": 42, "magnetic_order": "ferromagnetic", "kind_of_order_is_decided_in_this_method": false}, "notes_on_the_results": {"notes": ["The plasma frequency is 4.41 eV in the ab plane and 3.40 along c, with a root mean square of 4.10.", "The resistivity times λ is 14.5 × 10⁻¹⁶ Ω m² in the ab plane and 23.0 along c, with a harmonic mean of 16.5.", "The mean plasma frequency is 2.43 eV for the majority spin and 3.31 eV for the minority spin, which add in squares. In these sums the two spins have 0.22 and 0.19 states per eV and atom, with root-mean-square velocities of 4.22 and 6.19 × 10⁵ m/s. With one relaxation time, the current's spin polarisation is 30%, in favour of the minority spin.", "The remaining notes are on the crystal's structure and ground state.", "The magnetic order is undecided, since the lowest states are too close to rank with confidence."]}, "run_times": {"this_property": ["r²SCAN single point with band energies, 3 runs (4 atoms, 3,072 k-points, spin-polarised): from 15 s (bands at 105 k-points) to 27 s (bands at 320 k-points) on 16 vCPUs (AMD EPYC), summing to 60 s.", "BoltzTraP2, band interpolation and Boltzmann transport, 2 runs (4 atoms, 7 bands): 13 s (105 irreducible k-points) and 14 s (252 irreducible k-points) on 4 vCPUs (AMD EPYC).", "Together these used 18 vCPU-minutes."]}}